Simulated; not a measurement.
{"formula": "BaAg3Sb2", "space_group": "C2/m", "property": "Bader charges", "method": {"name": "r²SCAN+rVV10, with Bader's analysis of the density", "program": "our DFT code", "known_error": "In our tests on over 100 crystals, our DFT code's and VASP's mean charges of an element differed by 0.01 e in the median, and by about 0.3 e at most, in perchlorates, where our DFT code's match a calculation with all the electrons."}, "notes": ["Sites are numbered by element in the order of the structure's list, and are given only where an element's atoms differ by 0.05 e or more.", "A Bader charge is not an oxidation state: in a salt it's usually smaller, and in an alloy it also counts how the atoms share the space.", "Our own script averages the atoms' charges, and gives any maximum of the density on a bond between two like atoms of a non-metal or metalloid to those atoms.", "Electrons between the atoms, as in an electride, count as an atom's unless the density has a maximum there.", "The values leave out spin–orbit coupling."], "values": {"mean_charges_e": {"Ba": 1.3, "Ag": -0.08, "Sb": -0.53}, "charges_of_unlike_sites_e": {"Sb1": -0.56, "Sb2": -0.51}, "mean_basin_volumes_Å3": {"Ba": 28.3, "Ag": 20.6, "Sb": 31.6}}, "structure": {"cell": {"a": 17.511, "b": 4.648, "c": 8.31, "beta": 114.95}, "sites": [["Ba", "4i", 0.1457, 0, 0.0712], ["Ag", "4i", 0.0411, 0, 0.3873], ["Ag", "4i", 0.3057, 0, 0.538], ["Ag", "4i", 0.4101, 0, 0.3499], ["Sb", "4i", 0.1935, 0, 0.698], ["Sb", "4i", 0.4768, 0, 0.808]], "relaxed_in": "r²SCAN+rVV10", "starting_structure": "a calculated one from the Alexandria database"}, "ground_state": {"method": "r²SCAN+rVV10", "program": "our DFT code", "energy_above_hull_meV_per_atom": 28, "magnetic_order": "none"}, "run_times": {"this_property": ["Our DFT code, r²SCAN+rVV10 single point with Bader charges (12 atoms, 288 k-points): 24 s on 16 vCPUs (AMD EPYC)."]}}